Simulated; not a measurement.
{"formula": "Ag8SiS6", "space_group": "Pna2_1", "property": "the gap and the moments in HISS, a hybrid with two range separations", "method": {"name": "a middle-range hybrid, starting from the crystal as relaxed in r²SCAN", "program": "dft", "run_in": "HISS", "in_general": "HISS has exact exchange only at middle range (Lucero et al., 2012). Spin–orbit coupling and zero-point motion are left out. Allowing for those, in our tests it usually beat HSE06 in main-group semiconductors above 1.5 eV (tetrahedral ones mostly within 0.3), copper and silver halides, and wide-gap ionic crystals, though there it stays too narrow. Narrower gaps were too wide, and transition-metal oxides' by up to 3 eV. The DFT code gives the levels and the moments, and our own scripts find the band edges among them.", "caveats": ["The authors of HISS fitted its three parameters partly to the band gaps of a small set of solids, and this crystal may have been among them."]}, "notes": ["The DFT code calculated the crystal as relaxed in r²SCAN, with no atom moved, in HISS, which has exact exchange only at middle range, on PBE: at most 36%, where two electrons are 0.8 Å apart, and none where they meet or are far apart."], "structure": {"cell": {"a": 15.084, "b": 7.463, "c": 10.571}, "sites": [["Ag", "4a", 0.0125, 0.0155, 0], ["Ag", "4a", 0.0611, 0.2333, 0.2249], ["Ag", "4a", 0.0684, 0.5717, 0.9063], ["Ag", "4a", 0.0888, 0.607, 0.5813], ["Ag", "4a", 0.1325, 0.2682, 0.7569], ["Ag", "4a", 0.2243, 1.0028, 0.9708], ["Ag", "4a", 0.2308, 0.8765, 0.5767], ["Ag", "4a", 0.2404, 0.6299, 0.7915], ["Si", "4a", 0.1233, 0.732, 0.2378], ["S", "4a", 0.0075, 0.7275, 0.1214], ["S", "4a", 0.1137, 0.8259, 0.7559], ["S", "4a", 0.1214, 0.502, 0.3589], ["S", "4a", 0.1204, 0.269, -0.0058], ["S", "4a", 0.1275, 0.9642, 0.3579], ["S", "4a", 0.236, 0.728, 0.1166]], "relaxed_in": "r²SCAN", "starting_structure": "a measured one from the Crystallography Open Database"}, "values": {"band_gap_by_HISS_in_eV": 2.15, "excess_of_the_least_direct_gap_over_the_band_gap_by_HISS_in_eV": 0}, "notes_on_the_results": {"notes": ["Band gap (HISS): 2.15 eV, direct, at Γ. r²SCAN's own gap is 1.08 eV, and direct."]}, "run_times": {"this_calculation": ["HISS single point with band energies (60 atoms, 4 k-points, bands at 1 k-point): 4.5 min on 32 vCPUs (AMD EPYC)."]}}